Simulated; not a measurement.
{"formula": "BiZn2ScO6", "space_group": "R3", "property": "Pockels effect", "method": {"name": "r²SCAN perturbation theory for χ⁽²⁾, the Raman tensors, the Born charges and the vibrations at Γ, in a clamped cell at 0 K and at low optical frequency", "program": "The DFT code, with our own scripts for combining those by Veithen, Gonze and Ghosez's formula", "known_error": "In our tests on ten bulk crystals with gaps over 1.5 eV in r²SCAN, a main entry was typically 16% from the measured one and 0.6 to 1.3 times it, but three or four times off against films of AlN and GaN, and other entries were rougher."}, "notes": ["r is in Voigt's notation, with x along a and z along c. Symmetry gives the entries that aren't listed, and all change sign in the inverted crystal.", "Each largest value is over all polarisations of the light and directions of the field. The field's sense, which isn't given, is the one that makes r positive, and its parts' signs follow that.", "A field E changes the refractive index n by −n³rE/2.", "r²SCAN can make the gap of an oxide of Zn far too narrow and the electrons' response too large, as in our tests it made ZnO's d₃₃ three times what Zu et al. (arXiv:2304.14532) measured.", "Where a cation has a lone pair, as Pb, Bi and Sn can, r²SCAN can greatly overstate the polar distortion, as it did in PbTiO₃ and Sn₂P₂S₆.", "The tests that give the known error had no compound of Bi.", "The values leave out spin–orbit coupling.", "The remaining notes are on the crystal's structure and ground state.", "The gap of an oxide of Zn, Cd, In or tetravalent Sn in r²SCAN is often half the real one."], "values": {"largest_r_pm_per_V": 5.79, "largest_n3r_pm_per_V": 66.6, "largest_n3r_over_the_permittivity_along_the_field_pm_per_V": 2.97, "of_the_largest_r": {"light_polarised": "at θ = 79° from z and φ = −39° from x", "field": "at θ = 20° from z and φ = −32° from x", "electrons_part_pm_per_V": 1.57, "ions_part_pm_per_V": 4.22, "clamped_permittivity_along_the_field": 25.3, "vibrations_that_give_most": [{"frequency_cm-1": 223, "part_pm_per_V": 3.82, "kinetic_energy": "67% on O, 18% on Bi and 10% on Sc"}, {"frequency_cm-1": 131, "part_pm_per_V": 1.36, "kinetic_energy": "72% on Zn and 17% on O"}, {"frequency_cm-1": 489, "part_pm_per_V": -0.82, "kinetic_energy": "96% on O"}]}, "of_the_largest_n3r_over_the_permittivity": {"light_polarised": "at θ = 62° from z and φ = −39° from x", "field": "at θ = 60° from z and φ = −32° from x", "refractive_index": 2.249, "r_pm_per_V": 5.09, "electrons_part_pm_per_V": 1.88, "ions_part_pm_per_V": 3.21, "clamped_permittivity_along_the_field": 19.5, "vibrations_that_give_most": [{"frequency_cm-1": 223, "part_pm_per_V": 1.64, "kinetic_energy": "67% on O, 18% on Bi and 10% on Sc"}, {"frequency_cm-1": 132, "part_pm_per_V": 1.04, "kinetic_energy": "55% on Zn and 42% on O"}]}, "r_pm_per_V": {"r13": 5.64, "r51": 3.25, "r22": 0.77, "r41": -0.39, "r11": -0.28, "r33": -0.1}, "electrons_parts_pm_per_V": {"r13": 1.33, "r51": 1.38, "r22": 0.54, "r41": 0.0, "r11": -0.32, "r33": -0.35}, "ions_parts_pm_per_V": {"r13": 4.31, "r51": 1.86, "r22": 0.23, "r41": -0.39, "r11": 0.03, "r33": 0.25}, "refractive_indices_for_light_polarised": {"across c": 2.259, "along c": 2.217}}, "structure": {"cell": {"a": 5.319, "c": 14.277}, "sites": [["Bi", "3a", 0, 0, 0], ["Zn", "3a", 0, 0, 0.2152], ["Zn", "3a", 0, 0, 0.7145], ["Sc", "3a", 0, 0, 0.497], ["O", "9b", 0.0047, 0.3064, 0.5977], ["O", "9b", 0.0034, 0.6976, 0.0974]], "relaxed_in": "r²SCAN", "starting_structure": "a calculated one from the Alexandria database"}, "ground_state": {"method": "r²SCAN", "program": "dft", "energy_above_hull_meV_per_atom": 32, "magnetic_order": "none"}, "notes_on_the_results": {"notes": ["The electrons' response keeps r²SCAN's own gap, which is about 1.8 eV on its k-mesh, though a mesh can miss the band edges. The cell is clamped, as above its acoustic resonances, so the part that a piezoelectric strain adds is left out.", "The product n³r is largest for about the same light and field as r."]}, "run_times": {"this_property": ["r²SCAN DFPT Raman tensors and χ⁽²⁾ with their ground state (10 atoms, 5×5×5 k-mesh, further k-points of its own for the field's response): 2.5 min on 16 vCPUs (Intel Xeon).", "r²SCAN DFPT Γ-point phonons, permittivity and Born charges with their ground state (10 atoms, 5×5×5 k-mesh, further k-points of its own for the field's response): 38 s on 16 vCPUs (Intel Xeon).", "Together these used 50 vCPU-minutes."]}}